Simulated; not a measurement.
{"formula": "NbPCl10", "space_group": "P-1", "property": "relaxed structure and formation energy", "method": {"name": "r²SCAN+rVV10", "program": "dft", "known_error": "On crystals of molecules or chains in our tests, it missed measured formation enthalpies by 0.07 eV per atom and volumes by 3% on average. Its competing phases and elements may have used any of our builds. Put on one zero, their energies agreed within 0.13 meV per atom in nine of ten, but about one magnetic run in fifty ended in another state."}, "notes": ["A learned potential took the relaxation's first steps, and DFT finished it. No distortion of lower symmetry was looked for, except any that an order of spins or orbitals brings, so the crystal may be unstable against one.", "The hull is built from a list of measured and predicted phases of these elements, in the same method. Most of those were relaxed by a learned potential and then loosely by DFT, which in a few left the potential's cell as it was.", "In our tests the cohesive energies of 22 transition metals missed by 0.4 eV per atom on average, and a compound carries its elements' errors in proportion.", "The cohesive energy is relative to free atoms, and not to free molecules.", "A label such as Nb1 counts that element's sites, in the structure's order.", "The formation energy is relative to bcc Nb, black P (measured enthalpies usually start from red P or else from white P, which lies higher) and Cl₂ molecules.", "Our list of phases has no other structure of this formula, so none was compared.", "In a crystal of molecules, the gap in r²SCAN+rVV10 was typically 35 to 45% narrower than by G₀W₀ in our tests."], "values": {"formation_energy_eV_per_atom": -1.249, "energy_above_hull_meV_per_atom": 0, "cohesive_energy_eV_per_atom": 3.2, "band_gap_eV": 2.54, "gap_is_direct": true, "least_direct_gap_eV": 2.54, "density_g_per_cm3": 2.57, "volume_Å3_per_atom": 25.72, "magnetic_order": "none", "dimensions_of_bonding": 0, "is_polar": false, "nearest_neighbours_Å": {"P–Cl": 1.94, "Nb–Cl": 2.35}, "neighbours": {"Nb1 and Nb2": "6 Cl at 2.35 to 2.38 Å [NbCl₆ octahedron]", "P": "4 Cl (3 at 1.94 and 1 at 1.95 Å)", "Cl1, Cl2, Cl4, Cl5, Cl6 and Cl7": "1 Nb at 2.35 to 2.38 Å", "Cl3, Cl8, Cl9 and Cl10": "1 P at 1.94 to 1.95 Å"}, "lowest_mixture_of_other_formulas": [{"formula": "NbCl5", "space_group": "C2/m", "share_of_atoms": 0.5, "formation_energy_eV_per_atom": -1.579, "structure_is_from": "the Materials Project"}, {"formula": "PCl5", "space_group": "C2/m", "share_of_atoms": 0.5, "formation_energy_eV_per_atom": -0.825, "structure_is_from": "the Materials Project"}], "energy_above_that_mixture_meV_per_atom": -47}, "structure": {"cell": {"a": 6.773, "b": 7.131, "c": 13.283, "alpha": 89.93, "beta": 87.75, "gamma": 105.63}, "sites": [["Nb", "1a", 0, 0, 0], ["Nb", "1b", 0, 0, 0.5], ["P", "2i", 0.3729, 0.5909, 0.24], ["Cl", "2i", 0.0893, 0.0069, 0.3269], ["Cl", "2i", 0.1204, 0.2797, 0.8947], ["Cl", "2i", 0.1063, 0.5209, 0.3111], ["Cl", "2i", 0.1353, 0.8115, 0.8834], ["Cl", "2i", 0.2449, 0.3034, 0.5198], ["Cl", "2i", 0.2509, 0.8335, 0.5357], ["Cl", "2i", 0.3152, 0.0808, 0.0806], ["Cl", "2i", 0.336, 0.5846, 0.0954], ["Cl", "2i", 0.4729, 0.1509, 0.7203], ["Cl", "2i", 0.4764, 0.5954, 0.7233]], "relaxed_in": "r²SCAN+rVV10", "before_relaxation": {"source": "a measured one from the Crystallography Open Database", "space_group": "P-1", "cell": {"a": 6.97, "b": 7.22, "c": 13.7, "alpha": 90, "beta": 90, "gamma": 105.1}, "sites": [["Nb", "1a", 0, 0, 0], ["Nb", "1b", 0, 0, 0.5], ["P", "2i", 0.3828, 0.5953, 0.24], ["Cl", "2i", 0.1004, 0.0137, 0.3367], ["Cl", "2i", 0.1128, 0.2735, 0.8983], ["Cl", "2i", 0.1279, 0.5152, 0.3089], ["Cl", "2i", 0.1361, 0.8205, 0.8869], ["Cl", "2i", 0.2307, 0.3024, 0.5212], ["Cl", "2i", 0.2384, 0.8327, 0.5448], ["Cl", "2i", 0.301, 0.0799, 0.0788], ["Cl", "2i", 0.347, 0.5864, 0.0972], ["Cl", "2i", 0.472, 0.1549, 0.7258], ["Cl", "2i", 0.4793, 0.5937, 0.7254]]}}, "measured": ["Measured at an unlisted temperature: a = 6.970 Å, b = 7.220 Å, c = 13.700 Å, α = 90.00°, β = 90.00° and γ = 105.10° (Preiss, Zeitschrift für anorganische und allgemeine Chemie 380, 56, 1971; COD 1538498). The relaxed volume is 7.3% smaller. In the measured cell, the relaxed fractional coordinates put every atom within 0.17 Å of its measured place."], "notes_on_the_results": {"notes": ["Its volume ends 7% smaller than in the measured structure from which it began. The calculation leaves out thermal and zero-point expansion.", "The strongest bonds, judged by their lengths, form separate NbCl₆ and PCl₄ groups, and the shortest contact between those is Cl–Cl at 3.44 Å.", "The PCl₅ in the mixture lies 8 meV per atom below a measured form, which is in space group P4/n (COD 1538496).", "No moments survive from a start with parallel spins.", "The band gap is direct, at the zone-boundary point k = (0.5, 0, 0). Here k is in the reciprocal axes of the conventional cell."]}, "run_times": {"relaxation_and_ground_state": ["The learned potential PET-MAD, first guess at the structure, which DFT may not use (24 atoms): 19 s on 4 vCPUs (AMD EPYC).", "r²SCAN+rVV10 single point (24 atoms, 18 k-points, spin-polarised): 11 s on 16 vCPUs (AMD EPYC).", "r²SCAN+rVV10 relaxation, 2 runs (24 atoms): 15 s (18 k-points, 7 steps) and 17 s (72 k-points, 2 steps) on 16 vCPUs (AMD EPYC).", "r²SCAN+rVV10 single point with band energies, 3 runs (24 atoms, 18 k-points): from 16 s (bands at 45 k-points) to 20 s (bands at 48 k-points) on 16 vCPUs (AMD EPYC), summing to 56 s.", "Together these used 28 vCPU-minutes."]}}